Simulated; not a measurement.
{"formula": "SrTiRhP2", "space_group": "I-4m2", "property": "optical response and colour of a metal", "method": {"name": "r²SCAN", "program": "dft", "known_error": "In our tests on 21 metals, its reflectance near 633 nm missed the measured one by 4 percentage points in the median, but by 19 to 28 in copper, TiN and AuAl₂, and in an earlier test by 38 in VN."}, "notes": ["The spectrum is that of independent particles, without local fields or spin–orbit coupling. The free electrons' damping isn't calculated, but taken as 0.1 eV. The transitions between bands are smeared by 0.1 eV, and their lifetimes, which would smooth peaks and dips, are left out.", "A reflectance is a flat surface's at normal incidence, and the colour is that of its mirror reflection in daylight. They and ε are means over polarisations. The film is free-standing and has that mean ε, and the sunlight is AM1.5G. The sphere is far smaller than the wavelength, and a value for a range is a mean over photon energy. The dip is the lowest clear local minimum from 390 to 750 nm, and its place is only rough.", "The lowest plasmon is taken as the first energy at which ε₁ rises through zero with an ε₂ under 2, or under 5 if that zero is sharp. The strongest peak of energy loss can lie far higher. Over 8 eV ε₁ often grazes zero, so the plasmon can be many eV wide, and another zero could have counted. Its energy hasn't been tested against measurement."], "values": {"unscreened_plasma_energy_of_free_electrons_eV": 2.91, "least_unscreened_plasma_energy_over_polarisations_eV": 1.53, "polarisation_of_plasmon_and_onset": "across c", "lowest_plasmon_eV": 16.38, "interband_onset_eV": null, "reflectance_percent": {"450 nm": 39, "550 nm": 42, "633 nm": 35, "650 nm": 33}, "permittivity_at_633_nm": {"ε1": 8.8, "ε2": 8.8}, "dip_in_reflectance": {"wavelength_nm": 660, "reflectance_percent": 33}, "interband_ε2": {"0.5 eV": 16, "0.75 eV": 21, "1 eV": 18, "1.25 eV": 14, "1.5 eV": 13, "2 eV": 9.6, "3 eV": 11, "5 eV": 7.3}, "colour_CIELAB": {"L*": 70, "a*": -5, "b*": 1, "C*": 5}, "sunlight_absorbed_by_an_opaque_piece_percent": 57, "daylight_through_a_10_nm_film_percent": 34, "width_of_hyperbolic_range_eV": 0.0, "absorption_of_a_small_sphere_in_water_um2_per_um3": {"400 to 700 nm": 15, "700 to 1350 nm": 7.8}, "mean_interband_ε2_from_800_to_2500_nm": 17}, "structure": {"cell": {"a": 3.938, "c": 12.524}, "sites": [["Sr", "2a", 0, 0, 0], ["Ti", "2c", 0, 0.5, 0.25], ["Rh", "2d", 0, 0.5, 0.75], ["P", "4e", 0, 0, 0.3629]], "relaxed_in": "r²SCAN", "starting_structure": "a calculated one from the Alexandria database"}, "ground_state": {"method": "r²SCAN", "program": "dft", "energy_above_hull_meV_per_atom": 69, "magnetic_order": "none"}, "notes_on_the_results": {"notes": ["The free electrons' plasma energy is 2.91 eV (3.4 across c and 1.5 along c). The plasmon is given for light polarised across c, where the crystal conducts best. That polarisation's ε₁ first rises through zero at 0.87 eV, but with an ε₂ of 24 that is too damped to count as a plasmon. The lowest zero that is sharp, or has little loss, is the plasmon at 16.38 eV.", "Up to 8 eV, the mean ε₂ of the transitions between bands has local peaks of 21 at 0.7 eV, 13 at 2.3 eV and 8.8 at 5.4 eV. For light polarised across c, the ε₂ of the transitions between bands is already over 1 at 0.3 eV, the lowest energy that is looked at, so no onset is given. A clear window, in which it stays under 1 just above the plasmon, is looked for only where the plasmon lies under 5 eV.", "At 633 nm, depending on the polarisation, it reflects 34% across c and 36% along c, a contrast of 2 points.", "Between 0.5 and 5 eV, a small sphere of it in water absorbs with its most prominent peak at 3.60 eV, where its cross-section for each volume is 43 μm² per μm³ and ε is −1.1 + 7.0i for the polarisation that absorbs most. The sphere's plasmon needs ε₁ near −3.5 and a small ε₂.", "From 6.71 eV to 7.59 eV, ε₁ is negative for one polarisation and positive for another, and that is the widest of several such stretches. But to count as hyperbolic it has to be larger in size than ε₂ in both, and no such range is 0.05 eV wide. Within that stretch it comes nearest at 7.47 eV, where ε is 1.2 + 4.6i across c and −0.90 + 3.4i along c."]}, "run_times": {"this_property": ["r²SCAN single point with independent-particle optics (5 atoms, 800 k-points, 400-point k-mesh for the optics, 69 bands, k·p interpolation between the k-points): 40 s on 4 vCPUs (AMD EPYC)."]}}